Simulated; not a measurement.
{"formula": "Cr2F7", "space_group": "Imma", "property": "magnetic ground state among collinear orders", "method": {"name": "r²SCAN+U (U = 1 eV on Cr)", "program": "dft", "known_error": "On oxides and halides with a U in our tests, it told rightly whether a magnet has a net moment or is an antiferromagnet in 158 of 184, missed measured ordered moments by 0.3 μB on average, and gave an order to 10 of 11 that really have none. Its competing phases and elements may have used one too. Put on one zero, their energies agreed within 0.13 meV per atom in nine of ten, but about one magnetic run in fifty ended in another state."}, "notes": ["The moments are spins alone, and a site's is that within a sphere whose radius is about 0.4 of its atom's shortest bond.", "A label such as Cr1 counts that element's sites, in the structure's order.", "In our tests on five chlorides and bromides, the gap in r²SCAN with a U was up to 1.5 eV too narrow. We have tested no fluoride, whose gap may be several eV too narrow."], "caution": "Some of these results are doubtful; see the notes after them.", "structure": {"cell": {"a": 7.162, "b": 10.532, "c": 6.381}, "sites": [["Cr", "4a", 0, 0, 0], ["Cr", "4c", 0.25, 0.25, 0.25], ["F", "4e", 0, 0.25, 0.3508], ["F", "8h", 0, 0.0372, 0.7345], ["F", "16j", 0.1863, 0.1235, 0.047]], "relaxed_in": "r²SCAN+U (U = 1 eV on Cr)", "starting_structure": "a guess, made by putting other elements into another crystal's structure, and relaxing or resizing it with learned potentials"}, "values": {"magnetic_order": "antiferromagnetic", "kind_of_order_is_decided_in_this_method": true, "net_moment_μB_per_formula_unit": 0.0, "site_moments_μB": {"Cr1": [1.6, -1.6], "Cr2": [2.39, -2.39], "F3": 0.0}, "list_of_orders": [{"order": "spins opposed in half of the Cr1–Cr2 pairs at 3.56 Å, all of the Cr2–Cr2 pairs at 3.58 Å, all of the Cr1–Cr1 pairs at 4.80 Å and all at 5.27 Å", "energy_meV_per_magnetic_atom": -5.1}, {"order": "spins opposed in half of the Cr1–Cr2 pairs at 3.56 Å, all of the Cr2–Cr2 pairs at 3.58 Å, none of the Cr1–Cr1 pairs at 4.80 Å and all at 5.27 Å", "energy_meV_per_magnetic_atom": -4.9}, {"order": "the ground state's order (spins opposed in half of the Cr1–Cr2 pairs at 3.56 Å, all of the Cr2–Cr2 pairs at 3.58 Å, all of the Cr1–Cr1 pairs at 4.80 Å and none at 5.27 Å)", "energy_meV_per_magnetic_atom": -4.8}, {"order": "spins opposed in all of the Cr1–Cr2 pairs at 3.56 Å, none of the Cr2–Cr2 pairs at 3.58 Å, none of the Cr1–Cr1 pairs at 4.80 Å and none at 5.27 Å", "energy_meV_per_magnetic_atom": -4.5}, {"order": "parallel spins", "energy_meV_per_magnetic_atom": 0}]}, "ground_state": {"method": "r²SCAN+U", "program": "dft", "energy_above_hull_meV_per_atom": 26}, "notes_on_the_results": {"notes": ["By their coarse meshes of k-points, the list's energies can be several meV off.", "Another structure of this formula, one built by analogy with a form of Mn₂F₇, in space group P2_1, lies 19 meV per atom below the crystal.", "Spins are opposed in half of the Cr1–Cr2 pairs at 3.56 Å and in all of the Cr2–Cr2 pairs at 3.58 Å. The spins form (100) layers 1.8 Å apart, two up and two down. The pairs that F bridges at over 140° are Cr–F–Cr at 3.58 Å (140 to 141°), all opposed.", "This is the lowest state found from 13 collinear starts. The list's distances and energies, per Cr, are from rougher runs with fewer k-points, on the structure relaxed from parallel spins. With the two compared states relaxed and with the full k-points, this state lies 5.5 meV per Cr below parallel spins. The order that is lowest in the list has no final run to set against this one, so the pattern of the opposed spins is in doubt. The list leaves out further states, from −4.6 up.", "The electrons with a U may settle in several states, and this is the lowest that a search found in this cell. The orbitals with a U have less symmetry than the starting structure, and the atoms were free to follow."]}}